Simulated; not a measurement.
{"formula": "NdIr2", "space_group": "Fd-3m", "property": "a structure, formation energy and energy above competing phases from up to four learned potentials", "method": {"name": "a look by learned potentials, starting from the crystal as relaxed in r²SCAN", "program": "UPET 0.3.1; MACE 0.3.16; ASE 3.30", "run_in": "the learned potential PET-OMat", "as_run": ["Learned potentials relaxed the crystal again, with its symmetry kept, so the structure and all values here come from their relaxations and not from DFT's. They give no moments and no gap. This is PET-OMat's structure."], "in_general": "Up to four learned potentials, and not DFT, relax the crystal, its elements and its likeliest competing phases: PET-MAD 1.6 and PET-OMATPES, which learned r²SCAN, and PET-OMat and MACE-MPA-0, which learned PBE. The first that suits it gives the values. None has dispersion or tells magnetic orders apart. For nine in ten dense, nonmagnetic crystals, volume was within 1% of r²SCAN's, and energy above competing phases within 25 meV per atom. ASE relaxes each structure, and our own scripts compare their energies. A gas is taken as a solid, with a fixed correction to r²SCAN's gas in the potentials that learned that functional.", "caveats": ["PET-OMat learned PBE, so this tool's usual accuracy against r²SCAN doesn't hold here. In our tests its volumes were typically 2% larger than r²SCAN's, and its formation energies up to 0.3 eV per atom higher, though most of that cancelled in the energy above competing phases.", "Our PAW files hold the 4f electrons of Nd in the core, as those of a trivalent ion, so its 4f moments and levels are left out unless a method treats that shell by name."]}, "notes": ["potential | learned from | space group | volume (Å³ per atom) | formation energy (eV per atom) | height above the lowest mixture (meV per atom)", "PET-MAD is left out, since it didn't learn Nd soundly. PET-OMATPES is left out, since it learned Nd with 4f in the valence, where our DFT holds it in the core.", "PET-OMat learned PBE, so this tool's usual accuracy against r²SCAN doesn't hold here. In our tests its volumes were typically 2% larger than r²SCAN's, and its formation energies up to 0.3 eV per atom higher, though most of that cancelled in the energy above competing phases.", "Fixed settings of the potentials' relaxations of a crystal and its competing phases, unless a run says otherwise: BFGS moves the atoms and the cell together, in steps of up to 0.15 Å, until the forces are under 0.003 eV/Å or ten energies in a row lie within 0.04 meV per atom. It stops after 300 steps, or fewer in a cell of over 20 atoms, and has then settled only if its energy moved by under 2 meV per atom in the last fifth of those steps."], "structure": {"origin_choice": 2, "cell": {"a": 7.648}, "sites": [["Nd", "8a", 0.125, 0.125, 0.125], ["Ir", "16d", 0.5, 0.5, 0.5]], "relaxed_in": "r²SCAN", "starting_structure": "a measured one from the Crystallography Open Database"}, "values": {"volume_in_a_learned_potential_at_its_own_relaxed_structure_in_Å³_per_atom": 18.96, "formation_energy_in_a_learned_potential_at_its_own_relaxed_structures_in_eV_per_atom": -0.703, "energy_above_competing_phases_in_a_learned_potential_at_its_own_relaxed_structures_in_meV_per_atom": -115}, "notes_on_the_results": {"notes": ["Learned potentials relaxed the crystal again, with its symmetry kept, so the structure and all values here come from their relaxations and not from DFT's. They give no moments and no gap. This is PET-OMat's structure.", "Relaxed NdIr₂: space group Fd-3m, 6 atoms in the primitive cell, 18.96 Å³ per atom, 15.43 g/cm³", "{\"group\": \"Fd-3m\", \"origin\": 2, \"cell\": {\"a\": 7.691}, \"sites\": [[\"Nd\", \"8a\", 0.125, 0.125, 0.125], [\"Ir\", \"16d\", 0.5, 0.5, 0.5]]}", "Neighbours: Nd has 12 Ir at 3.19 Å and 4 Nd at 3.33 Å. Ir has 6 Ir at 2.72 Å and 6 Nd at 3.19 Å [icosahedron].", "PET-OMat | PBE | Fd-3m | 18.96 | −0.703 | −115", "MACE-MPA-0 | PBE | Fd-3m | 19.02 | −0.696 | −109", "Each potential's energies are on its own scale. It relaxed the elements too, and the listed phases that were likeliest to compete: 3 compounds of other formulas. In PET-OMat the energy above these competing phases is −115 meV per atom, which is the height above the mixture.", "In PET-OMat, the lowest mixture is 56% Nd₂Ir₃ (structure by analogy, space group Cmce) and 44% NdIr₃ (structure by analogy, space group P6_3/mmc), by atoms. In MACE-MPA-0, it is 56% Nd₂Ir₃ (structure by analogy, space group Cmce) and 44% NdIr₃ (from the Materials Project, space group R-3m), by atoms.", "Relaxing the crystal took 3 steps in PET-OMat and 3 steps in MACE-MPA-0."]}, "run_times": {"this_calculation": ["The learned potentials MACE-MPA-0 and PET-OMat, relaxation in each, 7 runs: from 9 s (6 atoms) to 17 s (24 atoms) on 4 vCPUs (AMD EPYC), summing to 92 s.", "The learned potentials MACE-MPA-0, PET-MAD, PET-OMat and PET-OMATPES, relaxation in each (1 atom): 22 s on 4 vCPUs (AMD EPYC).", "Together these used 7.6 vCPU-minutes."]}}